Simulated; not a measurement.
{"formula": "SnAsSe3", "space_group": "P6_3mc", "property": "relaxed structure and formation energy", "method": {"name": "r²SCAN+rVV10", "program": "dft", "known_error": "On layered crystals in our tests, it missed measured formation enthalpies by 0.08 eV per atom and volumes by 1.9% on average. Its competing phases and elements may have used one too. Put on one zero, their energies agreed within 0.13 meV per atom in nine of ten, but about one magnetic run in fifty ended in another state."}, "notes": ["A learned potential took the relaxation's first steps, and DFT finished it. No distortion of lower symmetry was looked for, except any that an order of spins or orbitals brings, so the crystal may be unstable against one.", "The values with spin–orbit coupling rest on a further run, with no atom moved. All the others leave it out.", "The hull is built from a list of measured and predicted phases of these elements, in the same method. Most of those were relaxed by a learned potential and then loosely by DFT, which in a few left the potential's cell as it was.", "The states at the Fermi level are averaged over about 0.1 eV.", "A label such as Se1 counts that element's sites, in the structure's order.", "The formation energy is relative to grey Sn, grey As and trigonal Se."], "structure": {"cell": {"a": 3.86, "c": 18.965}, "sites": [["Sn", "2a", 0, 0, 0], ["As", "2b", "1/3", "2/3", 0.1916], ["Se", "2a", 0, 0, 0.2663], ["Se", "2b", "1/3", "2/3", 0.6], ["Se", "2b", "1/3", "2/3", 0.9182]], "relaxed_in": "r²SCAN+rVV10", "before_relaxation": {"source": "a calculated one from the Alexandria database", "space_group": "P6_3mc", "cell": {"a": 3.932, "c": 18.918}, "sites": [["Sn", "2a", 0, 0, 0], ["As", "2b", "1/3", "2/3", 0.192], ["Se", "2a", 0, 0, 0.2667], ["Se", "2b", "1/3", "2/3", 0.6013], ["Se", "2b", "1/3", "2/3", 0.9173]]}}, "values": {"formation_energy_eV_per_atom": -0.23, "energy_above_hull_meV_per_atom": 81, "cohesive_energy_eV_per_atom": 3.16, "band_gap_eV": 0.0, "states_at_fermi_level_per_eV_per_atom": 0.51, "unenhanced_sommerfeld_coefficient_mJ_per_K2_per_mol_of_atoms": 1.2, "density_g_per_cm3": 5.84, "volume_Å3_per_atom": 24.47, "magnetic_order": "none", "formation_energy_with_spin_orbit_eV_per_atom": -0.227, "band_gap_with_spin_orbit_eV": 0.0, "states_at_fermi_level_with_spin_orbit_per_eV_per_atom": 0.51, "dimensions_of_bonding": 2, "is_polar": true, "nearest_neighbours_Å": {"As–Se": 2.64, "Sn–Se": 2.72}, "neighbours": {"Sn": "6 Se (3 at 2.72 and 3 at 2.93 Å) [SnSe₆ octahedron, angles 83 to 93°]", "As": "6 Se (3 at 2.64 and 3 at 2.83 Å) [AsSe₆ octahedron, angles 86 to 94°]", "Se1": "3 As at 2.64 Å", "Se2": "3 As at 2.83 Å and 3 Sn at 2.93 Å", "Se3": "3 Sn at 2.72 Å"}, "shortest_distances_of_other_pairs_Å": {"Sn–Sn": 3.86}, "lowest_mixture_of_other_formulas": [{"formula": "SnSe2", "space_group": "P-3m1", "share_of_atoms": 0.6, "formation_energy_eV_per_atom": -0.443, "structure_is_from": "the Materials Project"}, {"formula": "As2Se3", "space_group": "P2_1/c", "share_of_atoms": 0.333, "formation_energy_eV_per_atom": -0.137, "structure_is_from": "the Materials Project"}, {"formula": "As", "share_of_atoms": 0.067}], "energy_above_that_mixture_meV_per_atom": 81}, "notes_on_the_results": {"notes": ["Through its 6 Se, Sn shares edges with 6 Sn and 3 As, and corners with 3 As. Through its 6 Se, As shares edges with 3 Sn and 6 As, and corners with 3 Sn.", "The strongest bonds, judged by their lengths, form layers, and the shortest contact between those is Se–Se at 3.64 Å.", "Another structure of this formula, one built by analogy with a form of SnPSe₃, in space group Pc, lies 52 meV per atom above the crystal.", "No lower state came from starting with parallel or opposed spins."]}, "run_times": {"relaxation_and_ground_state": ["The learned potential PET-MAD, first guess at the structure, which DFT may not use (10 atoms): 40 s on 4 vCPUs (Intel Xeon).", "r²SCAN+rVV10 single point, 6 runs (10 atoms): from 15 s (200 k-points, light settings) to 32 s (162 k-points, spin-polarised, light settings) on 4 vCPUs (AMD EPYC), summing to 2.4 min.", "r²SCAN+rVV10 single point, 2 runs (20 atoms, 100 k-points, spin-polarised, light settings): 29 to 33 s each on 16 vCPUs (AMD EPYC).", "r²SCAN+rVV10 relaxation, 2 runs (10 atoms): 17 s (200 k-points, 7 steps) and 20 s (507 k-points, 6 steps) on 16 vCPUs (AMD EPYC).", "r²SCAN+rVV10 single point with band energies (10 atoms, 300 k-points, bands at 114 k-points): 18 s on 16 vCPUs (AMD EPYC).", "r²SCAN+rVV10 single point with density of states (10 atoms, 128 k-points, 1,024-point k-mesh for the density of states): 13 s on 16 vCPUs (AMD EPYC).", "r²SCAN+rVV10+SOC single point with density of states (10 atoms, 128 k-points, 1,024-point k-mesh for the density of states): 43 s on 16 vCPUs (AMD EPYC).", "Together these used 58 vCPU-minutes."]}}